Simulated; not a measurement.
{"formula": "Ac3Pa2N5S2", "space_group": "I4/mmm", "property": "orbital make-up of the electronic states", "method": {"name": "r²SCAN, with Löwdin's projections of the states", "program": "our DFT code", "known_error": "In our tests on 61 crystals, our DFT code and VASP agreed within 0.05 eV on a centre and 1 point on a share nine times in ten, but another choice of orbitals often changes a share by 10 to 60% of itself, and typically moves a centre by 0.1 eV, or by 0.3 for an early metal's d and 0.7 for a metal's p."}, "notes": ["Our DFT code projects the states on free atoms' orbitals, made orthogonal by Löwdin's method, and our own script averages over energy, so counts and shares are approximate.", "A shell's centre is the mean energy of the middle 80% of its filled states, over all its element's atoms, and its marks are the means around their 10% and 90% points. Its count includes its share of the bonds, so a formally empty shell has one too.", "What a shell has below the lowest energy that is counted, as in the 2s bands of N, O and F, is left out, so its count can be short.", "Energies are from the valence-band top, and states are counted down to −12 eV. A shell may have gaps between its marks, so its centre is a mean and needn't be a level. Weight in a distant band can pull a mark far out, and the centre too.", "In reality the 5f states of Pa are much changed by spin–orbit coupling and by correlation, which are left out, so their figures are only a rough guide.", "The shares of the highest filled and the lowest empty state are means over any states that are degenerate with them. Those within 0.3 eV can differ, since a flatter band nearby can outweigh that state.", "The rest of the states lies in shells that aren't named, such as most elements' outer s, or in no orbital, as between the atoms. Most metals' empty p shells aren't projected on, so their neighbours' counts and shares take in part of that weight.", "The d shells of Ac and Pa are wide enough to take in part of the neighbours' states, so their weight in the filled states can be too high.", "The f shell of Ac is empty in the free atom, so its count is mixed in from other states, and its weight in the filled states depends much on the projection.", "r²SCAN puts the empty f levels of Ac too low, so their share of the lowest empty states can be too high.", "The remaining notes are on the crystal's structure and ground state.", "Few compounds of Pa have been made, so a missing competing phase is likelier than usual.", "The gap in r²SCAN is typically 20 to 30% too narrow, by our tests.", "With spin–orbit coupling a gap in r²SCAN is usually too narrow, so it needn't be nearer the real one than the gap without."], "structure": {"cell": {"a": 4.415, "c": 24.79}, "sites": [["Ac", "2a", 0, 0, 0], ["Ac", "4e", 0, 0, 0.1707], ["Pa", "4e", 0, 0, 0.4106], ["N", "2b", 0, 0, 0.5], ["N", "8g", 0, 0.5, 0.0977], ["S", "4e", 0, 0, 0.295]], "relaxed_in": "r²SCAN", "starting_structure": "a calculated one from the Alexandria database"}, "values": {"filled_shells": {"Ac 6d": {"electrons_per_atom": 1.2, "centre_eV": -3.07, "lower_mark_eV": -5.9, "upper_mark_eV": -1.7}, "Ac 5f": {"electrons_per_atom": 0.3, "centre_eV": -2.63, "lower_mark_eV": -6.6, "upper_mark_eV": -1.3}, "Pa 6d": {"electrons_per_atom": 1.9, "centre_eV": -3.5, "lower_mark_eV": -5.5, "upper_mark_eV": -2.1}, "Pa 5f": {"electrons_per_atom": 1.7, "centre_eV": -2.01, "lower_mark_eV": -4.7, "upper_mark_eV": -0.6}, "N 2p": {"electrons_per_atom": 3.8, "centre_eV": -2.47, "lower_mark_eV": -3.9, "upper_mark_eV": -1.0}, "S 3p": {"electrons_per_atom": 4.5, "centre_eV": -2.86, "lower_mark_eV": -4.0, "upper_mark_eV": -1.7}}, "shares_within_0.3_eV_of_the_valence_band_top_percent": {"N 2p": 60, "Pa 5f": 23, "Ac 6d": 3, "Ac 5f": 2, "Pa 6d": 1, "the rest": 11}, "shares_within_0.3_eV_of_the_conduction_band_bottom_percent": {"Ac 6d": 84, "Ac 5f": 6, "Pa 5f": 2, "N 2p": 1, "S 3p": 1, "the rest": 6}, "shares_of_the_highest_filled_state_percent": {"N 2p": 63, "Pa 5f": 19, "Ac 5f": 3, "Ac 6d": 3, "the rest": 12}, "shares_of_the_lowest_empty_state_percent": {"Ac 6d": 86, "Ac 5f": 5, "Pa 5f": 2, "the rest": 6}}, "ground_state": {"method": "r²SCAN", "program": "our DFT code", "energy_above_hull_meV_per_atom": 33, "magnetic_order": "none"}, "run_times": {"this_property": ["Our DFT code, r²SCAN single point with density of states (12 atoms, 6×6×6 k-mesh, 13×13×13 k-mesh for the density of states): 21 s on 16 vCPUs (AMD EPYC)."]}}